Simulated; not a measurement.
{"formula": "La2WO6", "space_group": "P2_12_12_1", "property": "point defect", "of": {"defect": "C on O's site", "site": ["O", "4a", 0.1747, 0.3042, 0.2485]}, "method": {"name": "HSE06 supercell at one k-point, with the atoms held where r²SCAN left them after a search in PBEsol, and corrected for its size", "program": "VASP 6.6.1, with our DFT code for the band gap and the permittivities, and pydefect 0.10.1 for the correction"}, "notes": ["In such a compound of W, HSE06's gap may be too wide as well as too narrow, and the levels' depths err with it.", "The remaining notes are on the crystal's structure and ground state.", "In a wide-gap oxide of Ti, V, Nb, Ta, Mo or W, the gap in r²SCAN is typically 0 to 15% below the measured edge of absorption, by our tests."], "caution": "Some of these results are doubtful; see the notes after them.", "structure": {"cell": {"a": 7.517, "b": 10.39, "c": 12.809}, "sites": [["La", "4a", 0.02, 0.2229, 0.4131], ["La", "4a", 0.0676, 0.0844, 0.9154], ["La", "4a", 0.2367, 0.0476, 0.1739], ["La", "4a", 0.2387, 0.5544, 0.3657], ["W", "4a", 0.0353, 0.3778, 0.1308], ["W", "4a", 0.051, 0.7287, 0.819], ["O", "4a", 0.0011, 0.2928, 0.8162], ["O", "4a", 0.0227, 0.5576, 0.7701], ["O", "4a", 0.0256, 0.2033, 0.081], ["O", "4a", 0.0286, 0.9433, 0.0704], ["O", "4a", 0.0496, 0.5451, 0.2069], ["O", "4a", 0.0986, 0.9474, 0.4814], ["O", "4a", 0.1514, 0.2485, 0.6107], ["O", "4a", 0.1746, 0.6571, 0.9351], ["O", "4a", 0.1747, 0.3042, 0.2485], ["O", "4a", 0.1768, 0.8821, 0.8505], ["O", "4a", 0.1788, 0.8518, 0.2943], ["O", "4a", 0.2509, 0.5897, 0.5556]], "relaxed_in": "r²SCAN", "starting_structure": "a calculated one from the Materials Project"}, "values": {"host_band_gap_eV": 4.75, "stable_charges": [4, -2], "further_charges_may_be_stable": true, "transition_levels": [{"charges": "+4/-2", "above_valence_band_eV": 3.06, "below_conduction_band_eV": 1.69}]}, "ground_state": {"method": "r²SCAN", "program": "our DFT code", "energy_above_hull_meV_per_atom": 7, "magnetic_order": "none"}, "notes_on_the_results": {"notes": ["Charges from +4 to −2 were calculated, in a supercell of 144 atoms whose images lie 12.8 Å apart. There, at one mean-value k-point, away from Γ, VASP relaxed 24 defect structures with PBEsol, and then, with r²SCAN, the best at each charge that the defect held. A relaxation stops, often at its first step in the second functional, once it is predicted to gain under 4 meV more in the first or 8 meV in the second, and that gain is counted. One that runs out of steps may have up to 50 meV left. The size correction (after Kumagai and Oba) uses a static permittivity of 28 to 48 by axis. Of three sites it is on the one that is lowest at a charge of −2, by 0.47 and 3.11 eV in PBEsol. Its other charges were started only there, and on another site its levels may differ. Of the twelve sites that O has, only three were calculated.", "VASP then ran HSE06 on seven of the defect's structures and on the perfect cell, with the atoms held. Those are the states that were stable in r²SCAN or might become so, and the hybrid hasn't tested any other charge. The valence-band top is the perfect cell's highest level, moved by r²SCAN's step from its k-point to the true top, and the gap of 4.7 eV is HSE06's by our DFT code. These values leave out spin–orbit coupling, which narrows the ground state's gap by 0.09 eV.", "As the Fermi level rises through the gap, the defect's charge goes from +4 to −2. (+4/−2) lies 3.06 eV above the valence-band top and 1.69 eV below the conduction-band bottom. It takes more than one electron at once (negative U), and there the charge +3 lies 0.20 eV higher, +2 lies 0.17 eV higher, +1 lies 0.47 eV higher, 0 lies 0.79 eV higher and −1 lies 0.70 eV higher.", "Counting from the valence-band top, the study from r²SCAN's energies, in the same gap, has (+4/−2) at 2.97 eV.", "At a charge of −2, it has 2 W at 1.81 to 2.19 Å and 2 La at 2.64 to 2.81 Å, where O had 2 W at 1.99 to 2.28 Å and 2 La at 2.55 to 2.87 Å. At a charge of +4, it has 2 O at 1.28 to 1.31 Å, 1 W at 2.10 Å and 1 La at 2.93 Å, where O had 2 W at 1.99 to 2.28 Å and 2 La at 2.55 to 2.87 Å (of which 1 La is now 3.33 Å away and 1 W is now 3.78 Å away), and lies 1.7 Å off the site, and one O atom has moved 1.3 Å towards the defect's site.", "At a charge of +4, HSE06 leaves a force of 1.0 eV/Å, net of any in the perfect cell, on an atom, so that state might gain up to some tenths of an eV by relaxing.", "No charge more positive than +4 was calculated, though it may reach one, so a level may be missing. Only the nearest neighbours are listed, so longer bonds may be left out.", "The remaining notes are on the crystal's structure and ground state.", "The crystal lies 7 meV per atom above another structure of this formula, one from the Materials Project in space group P2_12_12_1 too but with its atoms arranged differently."], "on_the_method": {"known_error": "Only two deep acceptors' levels were checked, which were 0.06 and 0.13 eV deeper than measured."}}, "run_times": {"this_property": ["Our DFT code, r²SCAN single point (72 atoms, 12 k-points): 78 s on 4 vCPUs (Intel Xeon Platinum 8259CL).", "Our DFT code, HSE06 single point with band energies (72 atoms, 4 k-points, bands at 5 k-points): 13 min on 32 vCPUs (AMD EPYC).", "Our DFT code, r²SCAN single point with band energies (72 atoms, 24 k-points, bands at 4 k-points): 2.6 min on 4 vCPUs (Intel Xeon 6975P-C).", "Our DFT code, r²SCAN DFPT Γ-point phonons, permittivity and Born charges with their ground state (72 atoms, 12 k-points, further k-points of its own for the field's response): 10 min on 16 vCPUs (AMD EPYC).", "pydefect, finite-size charge corrections, 33 runs: 2 to 4 s each on 4 vCPUs, summing to 81 s.", "Its runs, timed or not, include those on the perfect crystal, and the semilocal search for the defect's structures."]}}